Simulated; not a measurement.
{"material": "amorphous LuYO₃ on 4H-SiC", "family": "amorphous insulators on GaN and silicon carbide", "design": {"channel": "4H-SiC", "host": "Y", "guest": "Lu", "share": 0.5, "nitrogen": 0}, "what": "one cell of amorphous LuYO₃", "formula": "Lu20Y20O60", "method": "Quenched from the melt with the learned potential PET-MAD, which also gave the vibrations, and relaxed with its cell in r²SCAN (our DFT code). The gap with vibrations is from one snapshot, so its difference from the gap at rest is noisy. A gap is at Γ. It passes over one filled level for every 20 anions, and up to as many empty ones that are spread over fewer than ten atoms. The optical permittivity is from r²SCAN in VASP.", "check_against_measurements": {"summary": "Barriers for holes were compared with 18 photoemission values from three groups, mostly of simple oxides on GaN. A change of insulator within one group's values was 0.63 eV off, against 1.03 eV for predicting no change, but among the metal oxides alone it was hardly better than predicting no change. Barriers for electrons failed the same check (1.6 eV off, no better than no change), and oxynitrides, the interface's own dipole and the other properties are unchecked.", "properties": {"barrier for holes": {"bar": "missed, with an error in a change of 0.63 eV, where 0.5 was allowed and predicting no change gives 1.03", "least_change_taken_as_resolved": "0.65 eV"}}, "failed": {"barrier for electrons": "an error in a change of 1.63 eV, against a bar of 0.50 and 1.60 for predicting no change"}}, "known_limit": "Against 12 measured cases on GaN and SiC, ten of this method's conduction edges were within about 0.8 eV, as often high as low. MgO's was about 3 eV too low, and that of an oxide of Al and Ti 1.5 eV too high. So a change in the barrier for electrons between insulators was no better than predicting none.", "caveats": ["By our own rule, a cell is partly crystallised if its cations' strongest Bragg peak is over half a perfect crystal's. Glassy ones have 0.15 to 0.4 of it, and some lie between.", "The hybrid's gaps of these glasses can miss those of real films by about 2 eV either way. Silica's is 9.9 eV against a measured 8.9 (Afanas'ev and Stesmans, 2000), and MgO's barriers on GaN are 2.3 eV for holes and 0.1 for electrons, against a measured 1.2 and 2.8 (Supardan and colleagues, 2019)."], "quench_ps": 13.8, "partly_crystallised": false, "density_g_cm3": 6.926, "optical_permittivity_zz": 3.638, "gap_ev": {"r2scan": 3.978, "hse06": 5.092, "dielectric_dependent_pbe0": 6.053, "dielectric_dependent_pbe0_with_vibrations": 5.861}, "cations": {"Lu": {"anions_around": 6.05, "median_bond_angstrom": 2.232}, "Y": {"anions_around": 6.0, "median_bond_angstrom": 2.265}}, "largest_force_left_ev_angstrom": 0.047, "structure_from_learned_potential": {"lattice_angstrom": [[11.475, 0.0, 0.0], [0.0, 11.475, 0.0], [0.0, 0.0, 11.475]], "sites_fractional": [["Lu", 0.597, 0.3126, 0.4765], ["Lu", 0.4308, 0.3754, 0.2393], ["Lu", 0.1855, 0.7172, 0.537], ["Y", 0.9567, 0.5103, 0.8454], ["Y", 0.9378, 0.0574, 0.2072], ["O", 0.9522, 0.3336, 0.7614], ["O", 0.5965, 0.7963, 0.7732], ["Lu", 0.4495, 0.6802, 0.1641], ["O", 0.8297, 0.5928, 0.9939], ["O", 0.8607, 0.8377, 0.8601], ["O", 0.9846, 0.4029, 0.9976], ["O", 0.8989, 0.9662, 0.3759], ["O", 0.0656, 0.9284, 0.1412], ["Lu", 0.8524, 0.2991, 0.5801], ["O", 0.4512, 0.2757, 0.5927], ["O", 0.5863, 0.7623, 0.0467], ["O", 0.9719, 0.4181, 0.5075], ["O", 0.7289, 0.3201, 0.9466], ["Y", 0.9667, 0.7936, 0.0249], ["O", 0.5167, 0.5028, 0.1168], ["Y", 0.6625, 0.8588, 0.1968], ["O", 0.3079, 0.7905, 0.2337], ["Lu", 0.0248, 0.7977, 0.7522], ["O", 0.4287, 0.0344, 0.6083], ["Y", 0.7212, 0.6997, 0.8723], ["O", 0.186, 0.0766, 0.6027], ["Y", 0.9636, 0.7841, 0.3232], ["Lu", 0.235, 0.7223, 0.8969], ["O", 0.502, 0.5434, 0.6269], ["O", 0.4976, 0.2237, 0.3473], ["O", 0.2754, 0.3055, 0.354], ["O", 0.5042, 0.2318, 0.1002], ["O", 0.2999, 0.6348, 0.0478], ["Y", 0.944, 0.4992, 0.1486], ["O", 0.7564, 0.2245, 0.4351], ["Y", 0.652, 0.463, 0.7149], ["Y", 0.7482, 0.044, 0.4538], ["Y", 0.1688, 0.2618, 0.1981], ["O", 0.3033, 0.3528, 0.084], ["O", 0.8306, 0.6819, 0.4029], ["Lu", 0.2131, 0.9512, 0.2646], ["O", 0.3526, 0.5514, 0.2865], ["O", 0.0908, 0.6308, 0.3963], ["O", 0.6832, 0.0201, 0.6224], ["O", 0.5907, 0.5449, 0.8819], ["Lu", 0.0418, 0.0119, 0.4998], ["Lu", 0.3601, 0.2071, 0.9652], ["Y", 0.4682, 0.918, 0.468], ["O", 0.2019, 0.3144, 0.6025], ["O", 0.1261, 0.8632, 0.4149], ["Lu", 0.4687, 0.0909, 0.2256], ["O", 0.3283, 0.5849, 0.8038], ["O", 0.0962, 0.1072, 0.3234], ["Lu", 0.6543, 0.1586, 0.0131], ["O", 0.3959, 0.7587, 0.5404], ["O", 0.9454, 0.9041, 0.6283], ["O", 0.5671, 0.708, 0.3137], ["O", 0.2162, 0.1396, 0.8478], ["O", 0.8107, 0.1404, 0.095], ["Y", 0.6964, 0.5595, 0.3477], ["Y", 0.8965, 0.583, 0.5513], ["Y", 0.5385, 0.9158, 0.9173], ["O", 0.5398, 0.4561, 0.3784], ["O", 0.806, 0.58, 0.7371], ["O", 0.0437, 0.646, 0.648], ["O", 0.0567, 0.6598, 0.8983], ["Lu", 0.834, 0.0032, 0.7493], ["Y", 0.2959, 0.9883, 0.7414], ["Lu", 0.563, 0.1344, 0.7105], ["Y", 0.1462, 0.4343, 0.4417], ["O", 0.6028, 0.9766, 0.3429], ["O", 0.7684, 0.4689, 0.2044], ["O", 0.6781, 0.282, 0.667], ["O", 0.3773, 0.8369, 0.8515], ["O", 0.9723, 0.0963, 0.8521], ["O", 0.3529, 0.0253, 0.368], ["O", 0.1155, 0.8742, 0.9103], ["O", 0.7318, 0.4676, 0.5248], ["O", 0.9359, 0.1368, 0.6021], ["Lu", 0.0848, 0.2021, 0.7141], ["Lu", 0.4465, 0.7071, 0.718], ["Lu", 0.3189, 0.1813, 0.4945], ["Y", 0.1233, 0.0444, 0.984], ["O", 0.8438, 0.8599, 0.167], ["O", 0.2854, 0.0886, 0.1192], ["O", 0.4049, 0.3414, 0.8437], ["O", 0.2768, 0.5459, 0.5333], ["O", 0.2045, 0.8177, 0.6964], ["O", 0.4485, 0.0773, 0.8565], ["Lu", 0.6832, 0.4722, 0.036], ["Lu", 0.4348, 0.595, 0.4483], ["O", 0.6804, 0.0584, 0.857], ["Lu", 0.9073, 0.2416, 0.9566], ["Y", 0.1927, 0.6245, 0.2219], ["Y", 0.3993, 0.4882, 0.9611], ["Y", 0.3442, 0.4197, 0.6766], ["O", 0.0982, 0.4373, 0.2443], ["O", 0.0154, 0.6758, 0.1659], ["O", 0.5748, 0.9987, 0.0961], ["O", 0.038, 0.1788, 0.0853]]}, "structure_after_r2scan": {"lattice_angstrom": [[11.613, -0.026, -0.046], [-0.026, 11.511, 0.36], [-0.046, 0.36, 11.199]], "sites_fractional": [["Lu", 0.5963, 0.3072, 0.4813], ["Lu", 0.425, 0.3734, 0.2477], ["Lu", 0.1912, 0.7123, 0.5405], ["Y", 0.9622, 0.5188, 0.8353], ["Y", 0.9354, 0.0572, 0.1985], ["O", 0.9501, 0.3376, 0.7567], ["O", 0.6001, 0.8075, 0.7674], ["Lu", 0.4474, 0.6801, 0.1629], ["O", 0.8254, 0.5933, 0.9882], ["O", 0.864, 0.8456, 0.8561], ["O", 0.9825, 0.4081, 0.9959], ["O", 0.8978, 0.9658, 0.3703], ["O", 0.067, 0.9272, 0.1461], ["Lu", 0.8508, 0.3012, 0.5738], ["O", 0.449, 0.2692, 0.598], ["O", 0.5866, 0.7639, 0.0563], ["O", 0.9769, 0.4151, 0.4987], ["O", 0.7209, 0.3363, 0.9276], ["Y", 0.9698, 0.8038, 0.0216], ["O", 0.5132, 0.5046, 0.1168], ["Y", 0.6675, 0.8551, 0.2063], ["O", 0.303, 0.788, 0.2305], ["Lu", 0.0211, 0.8024, 0.7428], ["O", 0.4146, 0.0358, 0.6227], ["Y", 0.7323, 0.7044, 0.8532], ["O", 0.1772, 0.0763, 0.6057], ["Y", 0.9682, 0.7878, 0.3182], ["Lu", 0.2328, 0.7188, 0.8871], ["O", 0.5088, 0.53, 0.63], ["O", 0.491, 0.2186, 0.3587], ["O", 0.2715, 0.3022, 0.3534], ["O", 0.507, 0.2302, 0.1035], ["O", 0.2975, 0.6318, 0.0467], ["Y", 0.9396, 0.5043, 0.145], ["O", 0.7538, 0.2276, 0.4302], ["Y", 0.6603, 0.4496, 0.7282], ["Y", 0.757, 0.0462, 0.4574], ["Y", 0.1621, 0.2654, 0.1965], ["O", 0.3024, 0.3494, 0.0837], ["O", 0.8286, 0.6814, 0.3885], ["Lu", 0.2219, 0.9504, 0.2704], ["O", 0.3474, 0.5473, 0.2911], ["O", 0.0865, 0.6317, 0.402], ["O", 0.6511, 0.0175, 0.6076], ["O", 0.5852, 0.5641, 0.8701], ["Lu", 0.0412, 0.0134, 0.4945], ["Lu", 0.3629, 0.2024, 0.9718], ["Y", 0.4932, 0.9234, 0.5042], ["O", 0.2046, 0.3133, 0.6035], ["O", 0.1244, 0.863, 0.4213], ["Lu", 0.4796, 0.0849, 0.2377], ["O", 0.3205, 0.5788, 0.8009], ["O", 0.0951, 0.1061, 0.3211], ["Lu", 0.6507, 0.1615, 0.0074], ["O", 0.4111, 0.7548, 0.5523], ["O", 0.9253, 0.9084, 0.6212], ["O", 0.5645, 0.701, 0.3161], ["O", 0.2168, 0.1474, 0.8469], ["O", 0.8073, 0.1528, 0.0902], ["Y", 0.6952, 0.5545, 0.3458], ["Y", 0.9058, 0.5795, 0.5392], ["Y", 0.5407, 0.9103, 0.9211], ["O", 0.538, 0.4543, 0.3815], ["O", 0.8074, 0.5822, 0.7294], ["O", 0.0413, 0.6432, 0.6542], ["O", 0.0513, 0.6686, 0.9011], ["Lu", 0.8345, 0.0122, 0.7526], ["Y", 0.2852, 0.9816, 0.7531], ["Lu", 0.5526, 0.1323, 0.7133], ["Y", 0.1525, 0.4342, 0.4402], ["O", 0.6118, 0.9744, 0.3499], ["O", 0.7662, 0.4678, 0.2025], ["O", 0.6788, 0.2728, 0.6678], ["O", 0.3821, 0.8261, 0.851], ["O", 0.9683, 0.0984, 0.8542], ["O", 0.3626, 0.0133, 0.3788], ["O", 0.1242, 0.8852, 0.8994], ["O", 0.7397, 0.4646, 0.5265], ["O", 0.9303, 0.1355, 0.5992], ["Lu", 0.0842, 0.2034, 0.7097], ["Lu", 0.4656, 0.6881, 0.733], ["Lu", 0.3207, 0.174, 0.4974], ["Y", 0.1248, 0.0481, 0.9869], ["O", 0.8456, 0.8673, 0.1577], ["O", 0.2826, 0.0868, 0.1228], ["O", 0.4216, 0.3419, 0.8499], ["O", 0.2799, 0.5449, 0.5344], ["O", 0.1978, 0.8181, 0.6919], ["O", 0.4455, 0.073, 0.8689], ["Lu", 0.6781, 0.4773, 0.0334], ["Lu", 0.4404, 0.5982, 0.4507], ["O", 0.6797, 0.0579, 0.8544], ["Lu", 0.9056, 0.2513, 0.9475], ["Y", 0.1914, 0.6269, 0.217], ["Y", 0.3931, 0.484, 0.9655], ["Y", 0.3498, 0.4125, 0.6778], ["O", 0.0985, 0.4411, 0.2399], ["O", 0.0127, 0.6778, 0.1652], ["O", 0.58, 0.9978, 0.1001], ["O", 0.0374, 0.1821, 0.0774]]}, "run_times": ["r²SCAN and HSE06 on the channel's crystal in our DFT code (8 atoms): 8 s on 16 vCPUs (Intel Xeon).", "melt, quench and vibrations of the glass with PET-MAD, 6 runs (100 atoms): 643 to 2,662 s each on 4 vCPUs (AMD EPYC, Intel Xeon).", "r²SCAN relaxation of the glass in our DFT code, 6 runs (100 atoms): 148 to 822 s each on 16 vCPUs (AMD EPYC, Intel Xeon).", "levels of the glass in our DFT code, once with HSE06 and twice with dielectric-dependent PBE0, 6 runs (100 atoms): 433 to 948 s each on 16 vCPUs (AMD EPYC, Intel Xeon).", "melt and quench of the insulator on the channel with PET-MAD, 10 runs (270 atoms): 954 to 1,884 s each on 16 vCPUs (AMD EPYC).", "r²SCAN relaxation of the stack in our DFT code, 10 runs (366 atoms): 256 to 1,182 s each on 16 vCPUs (AMD EPYC, Intel Xeon)."]}